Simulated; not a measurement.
{"formula": "BiI", "space_group": "C2/m", "property": "relaxed structure and formation energy", "method": {"name": "r²SCAN+rVV10", "program": "dft", "known_error": "On crystals of molecules or chains in our tests, it missed measured formation enthalpies by 0.07 eV per atom and volumes by 3% on average. Its competing phases and elements may have used any of our builds. Put on one zero, their energies agreed within 0.13 meV per atom in nine of ten, but about one magnetic run in fifty ended in another state."}, "notes": ["The hull is built from a list of measured and predicted phases of these elements, in the same method. Most of those were relaxed by a learned potential and then loosely by DFT, which in a few left the potential's cell as it was.", "Without spin–orbit coupling, which lowers free atoms of Tl, Pb, Bi and Po, the cohesive energy is too high.", "A label such as Bi1 counts that element's sites, in the structure's order.", "Without spin–orbit coupling, the gap in r²SCAN+rVV10 of a compound of Pb, Bi or Po can be far wider than the real one, as it is in PbTe and Bi₂Te₃.", "With spin–orbit coupling a gap in r²SCAN+rVV10 is usually too narrow, so it needn't be nearer the real one than the gap without."], "values": {"formation_energy_eV_per_atom": -0.33, "energy_above_hull_meV_per_atom": 13, "cohesive_energy_eV_per_atom": 2.33, "band_gap_eV": 0.91, "gap_is_direct": true, "least_direct_gap_eV": 0.91, "density_g_per_cm3": 6.93, "volume_Å3_per_atom": 40.26, "magnetic_order": "none", "formation_energy_with_spin_orbit_eV_per_atom": -0.292, "band_gap_with_spin_orbit_eV": 0.0, "states_at_fermi_level_with_spin_orbit_per_eV_per_atom": null, "dimensions_of_bonding": 1, "is_polar": false, "nearest_neighbours_Å": {"Bi–Bi": 3.03, "Bi–I": 3.1}, "neighbours": {"Bi1 and Bi3": "1 Bi at 3.06 Å and 4 I at 3.10 to 3.13 Å [BiI₄, with angles of 89 to 179°]", "Bi2 and Bi4": "3 Bi at 3.03 to 3.06 Å [trigonal pyramid]", "I1, I2, I3 and I4": "2 Bi at 3.10 to 3.13 Å (89 to 90° apart)"}, "lowest_mixture_of_other_formulas": [{"formula": "BiI3", "space_group": "R-3", "share_of_atoms": 0.667, "formation_energy_eV_per_atom": -0.513, "structure_is_from": "the Materials Project"}, {"formula": "Bi", "share_of_atoms": 0.333}], "energy_above_that_mixture_meV_per_atom": 13}, "measured": ["Measured at an unlisted temperature: a = 14.245 Å, b = 4.428 Å, c = 19.968 Å and β = 92.96° (Zeitschrift für anorganische und allgemeine Chemie 438, 37, 1978; COD 1528275). The relaxed volume is 2.4% larger. In the measured cell, the relaxed fractional coordinates put every atom within 0.16 Å of its measured place.", "The measured band gap is about 0.17 eV, a direct gap, at 80 K, by angle-resolved photoemission, on a single crystal, taken here to be of the form with space group C2/m (Zhao et al., arXiv:2407.19375, 2024).", "A measured gap includes the effects of vibrations and of spin–orbit coupling, which usually narrow it, and an optical one is lower again by the exciton's binding. Where the gap is indirect, a value that isn't said to be direct or indirect may be the lowest direct gap.", "Measured: volume 39.31 Å³/atom (diffraction)."], "structure": {"cell": {"a": 14.649, "b": 4.369, "c": 20.163, "beta": 93.28}, "sites": [["Bi", "4i", -0.0003, 0, 0.1047], ["Bi", "4i", 0.0516, 0, 0.2538], ["Bi", "4i", 0.2595, 0, 0.6054], ["Bi", "4i", 0.3067, 0, 0.7551], ["I", "4i", 0.1047, 0, 0.4392], ["I", "4i", 0.3627, 0, 0.147], ["I", "4i", 0.3645, 0, 0.9405], ["I", "4i", 0.3835, 0, 0.3663]], "relaxed_in": "r²SCAN+rVV10", "before_relaxation": {"source": "a measured one from the Crystallography Open Database", "space_group": "C2/m", "cell": {"a": 14.245, "b": 4.428, "c": 19.968, "beta": 92.96}, "sites": [["Bi", "4i", 0.0012, 0, 0.1037], ["Bi", "4i", 0.0535, 0, 0.2541], ["Bi", "4i", 0.2524, 0, 0.6086], ["Bi", "4i", 0.3023, 0, 0.7587], ["I", "4i", 0.1101, 0, 0.4408], ["I", "4i", 0.3606, 0, 0.1501], ["I", "4i", 0.3609, 0, 0.9442], ["I", "4i", 0.3932, 0, 0.3626]]}}, "notes_on_the_results": {"notes": ["DFT reaches this structure both by itself and after a learned potential has taken the relaxation's first steps. No distortion of lower symmetry was looked for, except any that an order of spins or orbitals brings, so the crystal may be unstable against one.", "The values with spin–orbit coupling rest on a further run, with no atom moved. All the others leave it out. In our tests on four compounds of Pb, formation energies lay 0.12 eV per atom below measured enthalpies on average without the coupling, and 0.03 below with it. Its states at the Fermi level have no value with spin–orbit coupling, since the mesh of k-points doesn't resolve so few.", "Through their 4 I, Bi1 and Bi3 each share edges with 2 Bi.", "The strongest bonds, judged by their lengths, form chains, and the shortest contact between those is Bi–I at 3.92 Å.", "The formation energy is relative to rhombohedral Bi and solid I₂.", "Another structure of this formula, a measured one (COD 1528276) in space group C2/m too, is level with the crystal, and has nearly the same volume.", "No moments survive from a start with parallel spins.", "The band gap is direct, at the zone-boundary point k = (1, 0, −0.5). The valence bands are as high at the zone-boundary point k = (1, 0, 0), to within 0.01 eV. Here k is in the reciprocal axes of the conventional cell.", "With spin–orbit coupling any gap is at most 0.02 eV."]}, "run_times": {"relaxation_and_ground_state": ["r²SCAN+rVV10 single point (16 atoms, 24 k-points, spin-polarised): 10 s on 16 vCPUs (AMD EPYC).", "r²SCAN+rVV10 single point, 2 runs (16 atoms): 16 s (24 k-points) and 27 s (15 k-points, spin-polarised) on 4 vCPUs (AMD EPYC).", "r²SCAN+rVV10 relaxation, 5 runs (16 atoms): from 12 s (12 k-points, 6 steps) to 21 s (24 k-points, 7 steps) on 16 vCPUs (AMD EPYC), summing to 88 s.", "r²SCAN+rVV10 single point with band energies, 2 runs (16 atoms, 48 k-points): 12 s (bands at 10 k-points) and 16 s (bands at 60 k-points) on 16 vCPUs (AMD EPYC).", "r²SCAN+rVV10+SOC single point with band energies (16 atoms, 24 k-points, bands at 11 k-points): 23 s on 16 vCPUs (AMD EPYC).", "r²SCAN+rVV10+SOC single point with density of states (16 atoms, 40 k-points, 320-point k-mesh for the density of states): 19 min on 16 vCPUs (AMD EPYC).", "Together these used 5.8 vCPU-hours."]}}